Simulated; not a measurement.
{"formula": "Y2Co2In", "space_group": "Cmmm", "property": "surface energy and work function", "of": {"face": "(0 0 1)", "termination": "half a plane of Y, with Co2In at 1.98 Å beneath it as cut"}, "method": {"name": "r²SCAN on a slab", "program": "dft", "known_error": "In our r²SCAN tests on four faces of Fe and Ni, work functions were 0.25 to 1.0 eV too low, and Fe's mean surface energy matched measurement; other magnets' are untested."}, "notes": ["The slab was started in the crystal's magnetic order, and no other was tried at the face.", "The surface stress is rough: in our test on one face of a metal, it went from 0.8 to 1.9 N/m with the mesh and the thickness.", "The moments are sizes, for each element's outermost atoms, however deep those lie. Each is within a sphere whose radius is about 0.4 of its atom's shortest bond, so a change in that bond at the face changes the value by that alone.", "The cut leaves half of one plane on each side, and a face that ends in a whole plane can have very different values.", "The cut breaks 22.6 Y–Co (2.93 Å), 15.1 Y–In (3.34 Å) and 3.8 Y–Y (3.80 Å) bonds per nm², for the two new faces together.", "The slab is bare and stoichiometric. A learned potential (PET-OMat) chose its cut and starting positions, from which r²SCAN relaxed it. A reconstruction may have been missed, and no other thickness was tried.", "The remaining notes are on the crystal's structure and ground state.", "r²SCAN puts the magnetic metals Cr, Fe and Co too low in energy beside many of their compounds, so one that has been made can seem unstable, most of all where that element is among its competing phases.", "r²SCAN can give a metal moments that are too large, or that the real one lacks, and can choose the wrong order."], "structure": {"cell": {"a": 3.805, "b": 13.941, "c": 3.968}, "sites": [["Y", "4i", 0, 0.1363, 0], ["Co", "4j", 0, 0.2909, 0.5], ["In", "2c", 0.5, 0, 0.5]], "relaxed_in": "r²SCAN", "starting_structure": "a calculated one, made by putting other elements into a structure from the Materials Project or the Crystallography Open Database and relaxing it with the learned potential PET-OMat", "slab": {"atoms": 40, "thickness_A": 15.9, "surface_cell": {"a": 3.8, "b": 13.94, "gamma": 90.0}}}, "values": {"surface_energy_J_per_m2": 1.55, "work_function_eV": 3.11, "tensile_surface_stress_averaged_over_directions_N_per_m": 0.4, "outer_atoms_move_out_from_slab_middle_A": {"Y": -0.29}, "moment_within_spheres_of_topmost_atoms_μB": {"Co": {"least": 1.47, "greatest": 1.89}}, "their_moment_within_spheres_in_the_crystal_μB": {"Co": 1.55}}, "ground_state": {"method": "r²SCAN", "program": "dft", "energy_above_hull_meV_per_atom": 13, "magnetic_order": "antiferromagnetic"}, "notes_on_the_results": {"notes": ["Another cut of this face gives 1.48 J/m², as the mean of its two sides."]}, "run_times": {"this_property": ["The learned potential PET-OMat, first guess at the structure, which DFT may not use (10 atoms): 9 s on 4 vCPUs (Intel Xeon).", "The learned potential PET-OMat, screening and relaxations of candidate slabs, 3 runs (at most 96 atoms): from 37 s (1 face) to 3.5 min (13 faces) on 16 vCPUs, summing to 5.0 min.", "r²SCAN relaxation in a fixed cell, 5 runs (spin-polarised, cell with vacuum): from 58 s (20 atoms, 50 k-points, 5 steps) to 7.9 min (40 atoms, 30 k-points, 6 steps) on 16 vCPUs, summing to 16 min.", "r²SCAN single point, 10 runs (spin-polarised): from 39 s (20 atoms, 105 k-points, cell with vacuum) to 5.2 min (40 atoms, 60 k-points, cell with vacuum) on 16 vCPUs, summing to 24 min.", "Together these used 12 vCPU-hours.", "These runs were for 5 cuts of its faces together."]}}